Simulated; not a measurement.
{"film": "amorphous Ga–Zn oxide (Ga:Zn = 1:1)", "defect": "two H in an oxygen vacancy", "method": "Plane-wave PAW DFT in VASP 6.6.1, with the potentials In_d, Ga_d_GW, Zn, O and H, at 450 eV, in a periodic amorphous cell of about 72 metal atoms, made self-consistent at the one k-point (¼, ¼, ¼). Each run begins with a rough one in PBEsol, which in a charged cell gives a BRMIX warning, as it starts from neutral atoms. Every run is a single point at a structure that r²SCAN relaxed in our DFT code, in a cell that a learned potential had quenched. A defect's structure is a minimum from a search about one site. It needn't be the lowest there, nor its charge the stable one. The cell has one defect for about 100 O, and a uniform background cancels any charge. Its O are matched to the perfect film's by the least movement, which also names any vacant site, and a distance from the defect is from the nearest of that site and its H. r²SCAN and LAK are meta-GGAs, and HSE06 is a screened hybrid. A quadrupole coupling, as NMR sees it, is C_Q = eQV_zz/h, where V_zz is the largest principal value in size of the electric field gradient at the nucleus, with the atoms at rest and no spin. η is that tensor's asymmetry, from 0 to 1, and near 1 the sign of C_Q means little. Q is 2.85783 for ²H, −25.58 for ¹⁷O, 772 for ¹¹⁵In, 107 for ⁷¹Ga and 122 for ⁶⁷Zn, in mb (Pyykkö, Mol. Phys. 116, 1328, 2018), the last good to 8%. The cores are frozen, so their polarisation is left out. The atoms described are any H, any hydroxyl's O, the nearest metal to any H on metal and, where electrons are trapped, the nearby metal or pair of metals whose spheres gain most s electrons in r²SCAN. Beside an H, those must also match the metals that hold the electrons in our DFT code. If that leaves no O or no metal, the most changed one is added, which is that within 4 Å whose 1s level the defect moves most, up or down. In, Ga and Zn count as bonded to O within 2.65, 2.35 and 2.5 Å, and to H within 2.45, 2.2 and 2.25, and H to O within 1.3.", "film's_making": "The film is modelled by 8 cubic, periodic and stoichiometric cells of 162 atoms, with no surface and no hydrogen of their own. A learned potential cooled each from a melt, at 10 K/ps from 1,900 to 700 K, at no pressure. r²SCAN relaxed the cells to zero pressure, though a cube keeps a shear stress of about 1 GPa, and aged them: it put a vacancy (neutral, and +2) or a proton at each O, or a hydride beside each metal atom, relaxed, undid that and relaxed again, and kept any form that was over 0.04 eV lower with no O–O or metal–metal bond. A wider search can still find lower ones. A sputtered or ALD film isn't made so, and its structure may differ.", "known_errors": "Against PySCF's r²SCAN with all electrons in 11 small molecules, the gradients at In, Ga and Zn were on average 10 to 12% too small with the usual potentials, and 2 to 4% with semicore ones, which free the next s and p shells. With either they were about 4% too small at O, and 3% too large at H. In four cells of amorphous InGaZnO₄, semicore potentials raised In's by 10%, Ga's by 9% and Zn's by 4%. No value here is corrected for that. In five defects' cells with the usual potentials, a cutoff of 600 eV or four k-points moved an element's in r²SCAN by under 1% on average. No larger cell was tried, and no second code has repeated a film.", "lab_check": "Against seven measured couplings of Zn, Ga and O in crystalline oxides and hydroxides, r²SCAN's median miss was 20%, which misses our bar of 15%, LAK's 20% and HSE06's 18%. r²SCAN's were 20 to 26% too small at three Ga, 43% at the one Zn, and up to 17% too large at three O. With semicore potentials, which we tried afterwards, its median miss was 18%. We found none at In or H, or in a film.", "series": "Quadrupole couplings: pairs of H in oxygen vacancies in amorphous Ga–Zn oxide (Ga:Zn = 1:1)", "cell": {"name": "cell 7, site 116", "atoms_with_no_defect": "Ga36 Zn36 O90", "side_Å": 12.69, "film's_density_g/cm³": 5.17}, "charge": "+2", "hydrogen_is": "one H on metal and a hydroxyl", "metals_about_the_vacant_site_in_the_perfect_film": "Ga2Zn", "atoms_within_4_Å_of_the_defect_or_described_below,_by_their_numbers_in_this_cell,_xyz_in_Å": "the vacant site: 0.00 -0.22 -0.18; H 161: 0.00 0.00 0.00; H 162: 1.67 -1.75 -1.58; O 90: 2.07 -2.62 -1.38; Ga 8: 0.79 -0.20 1.50; Ga 9: -1.37 1.06 -0.49; O 102: 1.02 -0.43 -2.96; Ga 24: 3.56 -2.55 -0.12; Zn 60: -0.01 -2.08 -3.46; Ga 5: 1.02 -4.22 -1.42; O 122: -0.49 0.66 2.64; O 97: -1.10 2.55 0.55; O 123: 3.91 -1.08 -3.21; O 138: -1.44 1.19 -2.30; Ga 28: 2.47 -0.52 -4.17; O 76: 2.85 -1.42 1.13; O 74: 2.05 1.08 1.88; O 126: -3.00 0.38 0.05; O 156: 0.42 -1.73 2.47; O 155: 0.40 -4.09 -3.26; O 154: -0.11 -3.85 -0.01; O 125: -1.66 -2.48 -1.97; O 103: 4.72 -3.08 -1.56; Ga 12: 0.07 1.12 -3.38; Ga 11: 4.48 -2.79 -3.40; O 75: 1.69 -1.93 -5.12; Ga 21: -1.11 2.39 2.39; Ga 35: -1.91 -3.48 -0.45; O 113: 3.63 -4.28 0.48; Zn 46: -3.42 -0.99 1.46; O 86: 2.13 -5.62 -1.56; Ga 18: -0.94 -0.79 3.70", "about_this_form": ["The film doesn't go back once this defect is undone, so its changes include a lasting rearrangement."], "nuclei": [{"nucleus": "²H of atom 161", "is": "an H on metal", "neighbours_(and_how_many_O_each_metal_has)": "Ga at 1.71 Å (3 O), Ga at 1.80 Å (3 O); nearest O at 2.77 and 2.83 Å", "C_Q_MHz": {"r²SCAN": 0.066, "LAK": 0.068, "HSE06": 0.069}, "η": {"r²SCAN": 0.26, "LAK": 0.26, "HSE06": 0.25}}, {"nucleus": "²H of atom 162", "is": "a hydroxyl's H", "neighbours_(and_how_many_O_each_metal_has)": "nearest O at 0.974 and 2.02 Å; its O has Ga at 1.92 Å (4 O), Ga at 1.95 Å (4 O)", "C_Q_MHz": {"r²SCAN": 0.265, "LAK": 0.265, "HSE06": 0.266}, "η": {"r²SCAN": 0.1, "LAK": 0.1, "HSE06": 0.1}}, {"nucleus": "¹⁷O of atom 90", "is": "a hydroxyl's O", "neighbours_(and_how_many_O_each_metal_has)": "Ga at 1.92 Å (4 O), Ga at 1.95 Å (4 O); H at 0.974 Å", "from_the_defect_Å": 0.97, "in_the_perfect_film": "Ga at 1.84 Å (4 O), Ga at 1.88 Å (4 O), Zn at 1.97 Å (4 O)", "moved_from_there_Å": 0.28, "in_the_perfect_film_in_r²SCAN": {"C_Q_MHz": 4.54, "η": 0.57}, "C_Q_MHz": {"r²SCAN": 7.39, "LAK": 7.18, "HSE06": 7.52}, "η": {"r²SCAN": 0.81, "LAK": 0.9, "HSE06": 0.8}}, {"nucleus": "⁷¹Ga of atom 8", "is": "the nearest metal to an H on metal", "neighbours": "O at 1.84, 1.85 and 1.93 Å; H at 1.71 Å; nearest metal Ga at 2.86 Å", "from_the_defect_Å": 1.71, "in_the_perfect_film": "O at 1.83, 1.86, 1.89, 1.99 and 2.22 Å; nearest metal Ga at 2.87 Å", "moved_from_there_Å": 0.19, "in_the_perfect_film_in_r²SCAN": {"C_Q_MHz": 22.9, "η": 0.31}, "C_Q_MHz": {"r²SCAN": -21.5, "LAK": -21.7, "HSE06": -22.8}, "η": {"r²SCAN": 0.61, "LAK": 0.63, "HSE06": 0.57}}], "other_atoms_within_4_Å": {"columns": "the atom (and its neighbours), its distance from the defect in Å, C_Q in MHz in the perfect film in r²SCAN, the same here in r²SCAN, LAK and HSE06, and η here in r²SCAN", "rows": ["Ga 9 (3 O and 1 H, was 4 O) 1.80 7.3 24.6 24.6 26.1 0.56", "O 102 (Ga2Zn) 2.02 5.21 3.81 3.54 3.93 0.38", "Ga 24 (4 O) 2.52 24.5 -24.9 -25.3 -26.3 0.99", "Zn 60 (5 O, was 4 O) 2.54 9.7 20.8 21.2 21.3 0.21", "Ga 5 (4 O) 2.56 -19.3 -27.5 -27.6 -28.9 0.69", "O 122 (Ga3) 2.77 4.03 4.28 3.95 4.50 0.52", "O 97 (Ga2Zn) 2.83 4.84 4.97 -4.58 5.18 0.95", "O 123 (Ga2Zn) 2.86 5.78 5.76 5.41 5.91 0.10", "O 138 (Ga2Zn) 2.93 5.01 5.64 5.28 5.83 0.74", "Ga 28 (4 O) 2.98 7.5 13.1 13.2 13.8 0.65", "O 76 (GaZn2, was Ga2Zn2) 2.98 -4.09 -4.43 -4.23 -4.61 0.39", "O 74 (Ga2Zn) 2.98 4.09 4.35 3.97 4.54 0.81", "O 126 (GaZn3) 3.03 2.34 2.56 2.35 2.68 0.73", "O 156 (Ga2Zn2) 3.05 2.63 2.78 2.58 2.97 0.93", "O 155 (Ga2Zn2, was Ga2Zn) 3.15 5.77 4.58 4.36 4.71 0.24", "O 154 (Ga2Zn) 3.16 6.41 6.52 6.05 6.70 0.43", "O 125 (Ga2Zn) 3.32 6.23 -5.13 -4.76 -5.37 0.94", "O 103 (Ga2Zn2) 3.33 -3.35 -3.95 -3.86 -4.05 0.66", "Ga 12 (4 O) 3.47 -9.8 12.0 11.8 12.1 0.48", "Ga 11 (4 O) 3.51 -19.1 -17.7 -17.7 -18.5 0.28", "O 75 (Ga2Zn2, was Ga2Zn) 3.54 5.77 4.87 4.60 5.02 0.35", "Ga 21 (4 O) 3.56 -11.7 -13.7 -13.6 -14.3 0.82", "Ga 35 (4 O) 3.79 14.9 -14.5 -14.5 -15.2 0.68", "O 113 (Ga2Zn) 3.80 5.23 5.18 4.83 5.38 0.56", "Zn 46 (4 O) 3.85 25.7 25.3 25.8 25.6 0.59", "O 86 (GaZn2) 3.89 5.68 5.71 5.34 5.86 0.63", "Ga 18 (5 O, was 4 O) 3.89 22.7 25.5 25.8 26.3 0.59"]}, "run_times": ["r²SCAN ground state, with core levels and field gradients, in VASP, 2 runs (162 to 163 atoms): 451 to 645 s each on 16 vCPUs (AMD EPYC).", "LAK ground state, with core levels and field gradients, in VASP (163 atoms): 594 s on 16 vCPUs (Intel Xeon).", "HSE06 ground state, with core levels and field gradients, in VASP (163 atoms): 3,598 s on 16 vCPUs (AMD EPYC)."]}